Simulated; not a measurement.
{"formula": "Sr6TeSe5", "space_group": "C2/m", "property": "band gap", "method": {"name": "HSE06, without phonons or spin–orbit coupling, but for the values that name the coupling", "program": "dft", "known_error": "In our tests on 150 semiconductors to which it gave 1 to 4 eV, HSE06 missed the measured gap by 0.3 eV on average, and was up to about 1 eV too narrow in ionic ones."}, "notes": ["The change that spin–orbit coupling makes to the gap is from HSE06 made self-consistent with it.", "In our tests on 16 gaps under 4 eV, HSE06 with the coupling was 0.2 eV narrower than measured on average, and it can be 1 eV narrower in an ionic crystal.", "Coordinates of k are in the reciprocal axes of the conventional cell."], "values": {"band_gap_eV": 2.88, "gap_type": "indirect", "valence_top_at": "Γ", "conduction_bottom_at": "zone-boundary point k = (0.5, 0.5, −0.5)", "least_direct_gap_eV": 3.36, "least_direct_gap_at": "zone-boundary point k = (0, 1, 0)", "band_gap_with_spin_orbit_eV": 2.7, "least_direct_gap_with_spin_orbit_eV": 3.21}, "structure": {"cell": {"a": 7.737, "b": 13.398, "c": 7.733, "beta": 109.5}, "sites": [["Sr", "4i", 0.2582, 0, 0.7443], ["Sr", "8j", 0.2432, 0.3281, 0.7456], ["Te", "2a", 0, 0, 0], ["Se", "2d", 0, 0.5, 0.5], ["Se", "4g", 0, 0.3333, 0], ["Se", "4h", 0, 0.1649, 0.5]], "relaxed_in": "r²SCAN+rVV10", "starting_structure": "a calculated one from the Alexandria database"}, "ground_state": {"method": "r²SCAN+rVV10", "program": "dft", "energy_above_hull_meV_per_atom": 13, "band_gap_eV": 2.44, "band_gap_with_spin_orbit_eV": 2.28, "magnetic_order": "none"}, "run_times": {"this_property": ["HSE06 single point with band energies, 2 runs (12 atoms): 23 s (12 k-points, bands at 1 k-point) and 37 s (3×3×3 k-mesh, bands at 4 k-points) on 16 vCPUs (AMD EPYC).", "HSE06+SOC single point with band energies (12 atoms, 12 k-points, bands at 1 k-point): 98 s on 32 vCPUs (AMD EPYC).", "Together these used 68 vCPU-minutes."]}}